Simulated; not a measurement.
{"formula": "Ti2InC", "space_group": "P6_3/mmc", "property": "relaxed structure and ground state", "method": {"name": "SCAN", "program": "VASP 6.6.1", "in_general": "The crystal is relaxed with density functional theory in VASP, a plane-wave PAW code, using SCAN, a meta-GGA functional, with spin. DFT starts from a learned potential's guess (PET-MAD or PET-OMat) where that lies near the starting structure, and from the starting structure too where the guess goes far. A few collinear magnetic orders are tried wherever a moment survives, and the relaxation keeps the starting symmetry unless such an order lowers it. All this is at 0 K, for perfectly ordered crystals, without zero-point energy, spin–orbit coupling, a Hubbard U or long-range dispersion forces. VASP gives the energies, forces and stresses, and our own optimiser moves the atoms and the cell, with the stress corrected for the finite cutoff."}, "structure": {"cell": {"a": 3.125, "c": 14.057}, "sites": [["Ti", "4f", "1/3", "2/3", 0.5788], ["In", "2c", "1/3", "2/3", 0.25], ["C", "2a", 0, 0, 0]], "relaxed_in": "SCAN", "starting_structure": "a calculated one from the Materials Project", "before_relaxation": {"space_group": "P6_3/mmc", "cell": {"a": 3.136, "c": 14.131}, "sites": [["Ti", "4f", "1/3", "2/3", 0.5788], ["In", "2c", "1/3", "2/3", 0.25], ["C", "2a", 0, 0, 0]]}}, "values": {"volume_Å3_per_atom": 14.86, "density_g_per_cm3": 6.22, "formation_energy_eV_per_atom": -0.814, "band_gap_eV": 0.0, "magnetic_order": "none"}, "notes_on_the_results": {"notes": ["Relaxed Ti₂InC: space group P6_3/mmc, 8 atoms in the primitive cell, 14.86 Å³ per atom, 6.22 g/cm³", "Neighbours: Ti has 3 C at 2.12 Å, 9 Ti (3 at 2.86 and 6 at 3.12 Å) and 3 In at 3.01 Å. In has 6 Ti at 3.01 Å and 6 In at 3.12 Å [anticuboctahedron]. C has 6 Ti at 2.12 Å [CTi₆ octahedron, angles 85 to 95°].", "Formation energy: −0.814 eV per atom, from ω-Ti (space group P6/mmm, ferrimagnetic in SCAN, unlike the real metal; SCAN puts this form 27 meV per atom lower than hcp Ti), tetragonal In (space group I4/mmm) and graphite (space group P6_3/mmc).", "Magnetism: no moments. No lower state came from starting with parallel spins.", "Band gap (SCAN): none, so it is a metal. Its electrons could fill whole bands, but these overlap the next by at least 1.87 eV. The density of states at the Fermi level, averaged over about 0.1 eV, is 0.27 per eV per atom."]}, "run_times": {"this_calculation": ["VASP, SCAN single point, 4 runs (8 atoms): from 3.3 min (300 k-points, light settings) to 6.0 min (507 k-points) on 4 vCPUs (AMD EPYC), summing to 18 min.", "The learned potential PET-OMat, finite-difference Hessian to precondition DFT's relaxation (8 atoms): 9 s on 4 vCPUs (AMD EPYC).", "VASP, SCAN relaxation (8 atoms, 300 k-points, 3 steps): 5.4 min on 16 vCPUs (AMD EPYC).", "VASP, SCAN single point with band energies (8 atoms, 507 k-points, bands at 114 k-points): 5.2 min on 16 vCPUs (AMD EPYC).", "Together these used 4.1 vCPU-hours."]}}